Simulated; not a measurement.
{"formula": "PuAgGa", "space_group": "P-6m2", "property": "band gap", "method": {"name": "HSE06, without phonons or spin–orbit coupling", "program": "dft", "known_error": "In our tests HSE06 closed several narrow gaps, of up to 0.3 eV, and an optical one of 0.75 eV. A zero can also be false where the real crystal has a lower symmetry."}, "notes": ["The remaining notes are on the crystal's structure and ground state.", "A partly filled 5f shell has several states in r²SCAN, and a calculation can end in one that is up to 0.1 eV per atom above the lowest, with another gap and another ranking of the magnetic orders. In our tests, r²SCAN's volumes for metals with moments on plutonium ran from 6% too small to 10% too large.", "The ground state's moments on plutonium are the spins alone, without the orbital moments that spin–orbit coupling brings. The real moments on plutonium, and their order, may be quite different, and in many such metals they vanish.", "DFT can miss strong correlation in the 5f bands of plutonium, so the real states at the Fermi level may be quite different.", "r²SCAN can give a metal moments that are too large, or that the real one lacks, and can choose the wrong order."], "caution": "Some of these results are doubtful; see the notes after them.", "structure": {"cell": {"a": 4.819, "c": 3.074}, "sites": [["Pu", "1a", 0, 0, 0], ["Ag", "1d", "1/3", "2/3", 0.5], ["Ga", "1f", "2/3", "1/3", 0.5]], "relaxed_in": "r²SCAN", "starting_structure": "a calculated one from the Open Quantum Materials Database"}, "values": {"band_gap_eV": 0.0}, "ground_state": {"method": "r²SCAN", "program": "dft", "energy_above_hull_meV_per_atom": 0, "band_gap_eV": 0.0, "band_gap_with_spin_orbit_eV": 0.0, "magnetic_order": "ferromagnetic"}, "notes_on_the_results": {"notes": ["Neither spin has a gap at the Fermi level in HSE06.", "HSE06's state is the lower of two that were found with the d or f orbitals filled differently, by 9 meV per atom."]}, "run_times": {"this_property": ["HSE06 single point with band energies, 3 runs (3 atoms, 324 k-points, bands at 8 k-points, spin-polarised): 2.8 to 5.8 min each on 16 vCPUs (Intel Xeon), summing to 13 min.", "PBEsol+U single point, 4 runs (3 atoms, 45 k-points, spin-polarised): 7 to 18 s each on 4 vCPUs (Intel Xeon), summing to 46 s.", "PBEsol+U search for the lowest filling of the orbitals (3 atoms, 45 k-points, spin-polarised, light settings): 37 s on 4 vCPUs (Intel Xeon).", "Together these used 3.5 vCPU-hours."]}}